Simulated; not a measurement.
{"formula": "Ba2CaPt", "space_group": "Pnna", "property": "Bader charges", "method": {"name": "r²SCAN, with Bader's analysis of the density", "program": "our DFT code", "known_error": "In our tests on over 100 crystals, our DFT code's and VASP's mean charges of an element differed by 0.01 e in the median, and by about 0.3 e at most, in perchlorates, where our DFT code's match a calculation with all the electrons."}, "notes": ["A Bader charge is not an oxidation state: in a salt it's usually smaller, and in an alloy it also counts how the atoms share the space.", "Our own script averages the atoms' charges, and gives any maximum of the density on a bond between two like atoms of a non-metal or metalloid to those atoms.", "Electrons between the atoms, as in an electride, count as an atom's unless the density has a maximum there.", "The values leave out spin–orbit coupling."], "structure": {"cell": {"a": 7.826, "b": 7.198, "c": 12.855}, "sites": [["Ba", "8e", 0.0792, 0.2321, 0.0817], ["Ca", "4d", 0.6156, 0.25, 0.25], ["Pt", "4c", 0.25, 0, 0.903]], "relaxed_in": "r²SCAN", "starting_structure": "a calculated one from the Alexandria database"}, "values": {"mean_charges_e": {"Ba": 0.87, "Ca": 0.61, "Pt": -2.35}, "mean_basin_volumes_Å3": {"Ba": 43.1, "Ca": 40.9, "Pt": 54.0}}, "ground_state": {"method": "r²SCAN", "program": "our DFT code", "energy_above_hull_meV_per_atom": 21, "magnetic_order": "none"}, "run_times": {"this_property": ["Our DFT code, r²SCAN single point with Bader charges (16 atoms, 120 k-points): 19 s on 16 vCPUs (AMD EPYC)."]}}